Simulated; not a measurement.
{"formula": "Tl3CeY2Se6", "space_group": "C2/m", "property": "magnetic ground state among collinear orders", "method": {"name": "r²SCAN+rVV10", "program": "dft", "known_error": "On compounds of Ce, Yb and the actinides in our tests, it told rightly whether a magnet has a net moment or is an antiferromagnet in 29 of 41, and gave moments to 30 of 43 that have no magnetic order. Its competing phases and elements may have used any of our builds. Put on one zero, their energies agreed within 0.13 meV per atom in nine of ten, but about one magnetic run in fifty ended in another state."}, "notes": ["The moments are spins alone, and a site's is that within a sphere whose radius is about 0.4 of its atom's shortest bond.", "r²SCAN leaves the 4f electron of trivalent Ce at the Fermi level, which can make an insulator a metal. A partly filled 4f shell has several states in r²SCAN, and a calculation can end in one that is up to 0.1 eV per atom above the lowest.", "The ground state leaves out spin–orbit coupling, which may narrow or close its gap.", "The moment on Ce is the spin alone, without the orbital moment, which opposes the spin and is usually larger."], "caution": "Some of these results are doubtful; see the notes after them.", "structure": {"cell": {"a": 7.287, "b": 12.615, "c": 8.042, "beta": 107.57}, "sites": [["Tl", "2a", 0, 0, 0], ["Tl", "4g", 0, 0.3355, 0], ["Ce", "2d", 0, 0.5, 0.5], ["Y", "4h", 0, 0.1668, 0.5], ["Se", "4i", 0.226, 0, 0.7067], ["Se", "8j", 0.2413, 0.3285, 0.7093]], "relaxed_in": "r²SCAN+rVV10", "starting_structure": "a calculated one from the Alexandria database"}, "values": {"magnetic_order": "ferromagnetic", "kind_of_order_is_decided_in_this_method": false, "net_moment_μB_per_formula_unit": 1.0, "magnetisation_T": 0.033, "site_moments_μB": {"Ce": 1.01}, "list_of_orders": [{"order": "spins opposed in 2/3 of the Ce–Ce pairs at 7.29 Å and all at 8.04 Å", "energy_meV_per_magnetic_atom": -65}, {"order": "spins opposed in 2/3 of the Ce–Ce pairs at 7.29 Å and none at 8.04 Å", "energy_meV_per_magnetic_atom": -64}, {"order": "parallel spins", "energy_meV_per_magnetic_atom": 0}, {"order": "spins opposed in none of the Ce–Ce pairs at 7.29 Å and all at 8.04 Å", "energy_meV_per_magnetic_atom": 65}]}, "ground_state": {"method": "r²SCAN+rVV10", "program": "dft", "energy_above_hull_meV_per_atom": 3}, "notes_on_the_results": {"notes": ["By their coarse meshes of k-points, the list's energies can be several meV off.", "The magnetic order is undecided, since the states that were compared may fill their orbitals differently. The values are for the one that ends lowest.", "This is the lowest state found from seven collinear starts. The list's distances and energies, per Ce, are from rougher runs with fewer k-points, on the structure relaxed from parallel spins. With the full k-points, and relaxed only where that promised a gain, the best other state lies 1.5 meV per Ce higher. The list leaves out further states, from +0.2 up.", "The rougher runs and the final ones disagree by far more than their k-points explain, so they probably reached different fillings of the orbitals. So the differences from parallel spins in the list aren't couplings of the spins, and the order is in doubt.", "Its bands and formation energy have no values with spin–orbit coupling, since the further runs for that didn't find the crystal's magnetic state again.", "The sizes of their spin moments in μB with the coupling, and in brackets without it, are: Ce 1.00 (1.02), net 0.99 (1.00) per formula unit.", "Beside the open 4f shell of trivalent Ce, the gap in r²SCAN+rVV10 usually opens at the 4f levels, and one of this size was typically a third of HSE06's in our tests."]}}